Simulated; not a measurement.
{"formula": "ZrV2Te6", "space_group": "C2/m", "property": "magnetic moments under pressure", "method": {"name": "r²SCAN+rVV10, from cells of slightly less and more volume with the shape and atoms relaxed, at 0 K", "program": "dft", "known_error": "In our tests of r²SCAN on three strongly magnetic metals, the net moment's fall with pressure was within 12% of the measured one in two of them, but three times too small in YFe₂, and in 29 crystals whose d ln m/d ln V was 1 or more, another meta-GGA found no magnetic order in half, and typically differed by a factor of two in the rest."}, "notes": ["Its molecules, chains or layers are only weakly bound to one another, so the modulus, and any slope per GPa, is rough.", "The values leave out spin–orbit coupling.", "The remaining notes are on the crystal's structure and ground state.", "r²SCAN+rVV10 can give a metal moments that are too large, or that the real one lacks, and can choose the wrong order."], "caution": "The crystal's structure or ground state is in some doubt; see the notes after the results.", "structure": {"cell": {"a": 14.754, "b": 3.743, "c": 9.378, "beta": 106.87}, "sites": [["Zr", "2a", 0, 0, 0], ["V", "4i", 0.3447, 0, 0.6809], ["Te", "4i", 0.0211, 0, 0.3162], ["Te", "4i", 0.2979, 0, 0.3732], ["Te", "4i", 0.3502, 0, 0.9752]], "relaxed_in": "r²SCAN+rVV10", "starting_structure": "a calculated one from the Alexandria database"}, "values": {"log_moment_slope_with_log_volume": 0.39, "hydrostatic_bulk_modulus_GPa": 30.0}, "ground_state": {"method": "r²SCAN+rVV10", "program": "dft", "energy_above_hull_meV_per_atom": 90, "magnetic_order": "ferromagnetic", "kind_of_order_is_decided_in_this_method": false}, "notes_on_the_results": {"notes": ["With 2% less and more volume (steps of 0.02 in ln V), and the shape and atoms relaxed, in the same magnetic order, the pressure changes by +0.65 and −0.55 GPa, which is a bulk modulus of 30.0 GPa. Each 1% of volume changes a by 0.44%, b by 0.23% and c by 0.40%, and the angles too.", "The integral of the spin density's size, which is 0.57 μB per atom, changes by −0.85% when squeezed and by +0.69% when stretched, so d ln m/d ln V is 0.39. The net moment changes by −0.018 and +0.019 μB per formula unit.", "The remaining notes are on the crystal's structure and ground state.", "The magnetic order is undecided, since the lowest states are too close to rank with confidence."]}, "run_times": {"this_property": ["r²SCAN+rVV10 relaxation in a fixed cell, 9 runs (9 atoms, 432 k-points, spin-polarised): from 41 s (3 steps) to 2.5 min (5 steps) on 16 vCPUs, summing to 14 min."]}}